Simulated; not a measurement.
{"formula": "Mg2In3Ga4", "space_group": "C2/c", "property": "orbital make-up of the electronic states", "method": {"name": "r²SCAN, with Löwdin's projections of the states", "program": "our DFT code", "known_error": "In our tests on 61 crystals, our DFT code and VASP agreed within 0.05 eV on a centre and 1 point on a share nine times in ten, but another choice of orbitals often changes a share by 10 to 60% of itself, and typically moves a centre by 0.1 eV, or by 0.3 for an early metal's d and 0.7 for a metal's p."}, "notes": ["Our DFT code projects the states on free atoms' orbitals, made orthogonal by Löwdin's method, and our own script averages over energy, so counts and shares are approximate.", "A shell's centre is the mean energy of the middle 80% of its filled states, over all its element's atoms, and its marks are the means around their 10% and 90% points. Its count includes its share of the bonds, so a formally empty shell has one too.", "Energies are from the Fermi level, and states are counted down to −17 eV. A shell may have gaps between its marks, so its centre is a mean and needn't be a level. Weight in a distant band can pull a mark far out, and the centre too.", "Densities of states are of both spins, and are converged to about 5%, except beside narrow peaks and in dips. Those at the Fermi level are averaged over about 0.1 eV, so beside a steep edge they take in its tail.", "The rest of the states lies in shells that aren't named, such as most elements' outer s, or in no orbital, as between the atoms. Most metals' empty p shells aren't projected on, so their neighbours' counts and shares take in part of that weight.", "These states are calculated without spin–orbit coupling, which would split In 5p."], "caution": "The crystal's structure or ground state is in some doubt; see the notes after the results.", "structure": {"cell": {"a": 15.001, "b": 9.481, "c": 5.505, "beta": 99.94}, "sites": [["Mg", "8f", 0.1259, 0.1253, 0.2883], ["In", "4e", 0, 0.88, 0.25], ["In", "8f", 0.1703, 0.4184, 0.5205], ["Ga", "8f", 0.0319, 0.3683, 0.0363], ["Ga", "8f", 0.2068, 0.1659, 0.8261]], "relaxed_in": "r²SCAN", "starting_structure": "a calculated one from the Alexandria database"}, "values": {"filled_shells": {"In 5s": {"electrons_per_atom": 1.2, "centre_eV": -5.21, "lower_mark_eV": -9.1, "upper_mark_eV": -1.2}, "In 5p": {"electrons_per_atom": 2.1, "centre_eV": -3.68, "lower_mark_eV": -8.3, "upper_mark_eV": -0.7}, "Ga 4s": {"electrons_per_atom": 1.3, "centre_eV": -5.72, "lower_mark_eV": -9.4, "upper_mark_eV": -1.4}, "Ga 4p": {"electrons_per_atom": 2.1, "centre_eV": -3.48, "lower_mark_eV": -8.0, "upper_mark_eV": -0.6}}, "states_at_the_fermi_level_per_eV_per_atom": 0.37, "mean_states_per_eV_per_atom_in_ranges_from_the_fermi_level": {"−1.5 to 0 eV": 0.37, "−0.3 to 0 eV": 0.38, "0 to 0.3 eV": 0.38, "0 to 1.5 eV": 0.4}, "shares_at_the_fermi_level_percent": {"Ga 4p": 39, "In 5p": 27, "Ga 4s": 13, "In 5s": 10, "the rest": 11}, "states_at_the_fermi_level_per_eV_per_atom_of_its_element": {"In 5s": 0.11, "In 5p": 0.3, "Ga 4s": 0.11, "Ga 4p": 0.32}}, "ground_state": {"method": "r²SCAN", "program": "our DFT code", "energy_above_hull_meV_per_atom": 115, "magnetic_order": "none"}, "notes_on_the_results": {"notes": ["Within 1.5 eV of the Fermi level the density of states, per eV and atom and averaged over about 0.1 eV, is highest (0.44) at +1.05 eV. Within 1.5 eV of the Fermi level it is lowest (0.33) at −0.50 eV.", "The remaining notes are on the crystal's structure and ground state.", "The crystal's relaxation moved far from the starting structure."]}, "run_times": {"this_property": ["Our DFT code, r²SCAN single point with density of states (18 atoms, 175 k-points, 972-point k-mesh for the density of states): 2.0 min on 16 vCPUs (Intel Xeon)."]}}